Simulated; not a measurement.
{"material": "amorphous SiO₂/largely crystalline HfO₂ with an oxide layer of 75% Zr and 25% Sc", "family": "dipole layers between amorphous silica and largely crystalline hafnia", "design": {"dopant": "Zr", "codopant": "Sc", "share": 25}, "added_cations_1e14_per_cm2": {"Sc": 1.81, "Zr": 5.44}, "method": "Learned potentials made this structure. NEP89 quenched the two films, and PET-MAD relaxed them, and then, with every mass set to 25 u, melted the middle of the stack at 5000 K, held it at 3200 K for 4.5 ps, cooled it to 1400 K in 9 ps and then to 100 K, and relaxed it. r²SCAN at 500 eV (PAW, Γ point, dipole correction) then relaxed it for up to 12 steps, towards 0.12 eV/Å. Atoms tagged 0 stayed where the potentials put them, and those tagged 2 moved as one body. The undoped stacks' and crystalline oxides' values were calculated beforehand in the DFT code, with the same PAW files. A threshold shift is the vacuum step of a blank, which is the same stack with a layer of HfO₂, less this stack's.", "check_against_measurements": "This method missed its check: for six elements, differences between mean shifts were 0.32 V off, where 0.25 was allowed and predicting no change gives 0.44. That supports a large change's direction, and not its size. The other quantities are unchecked. Measured with Sc alone, in other stacks: −0.05 V for a whole film of its oxide, with fixed charge taken out (Adachi et al., ECS Transactions 11(4), 157, 2007). No measured shift was compared for Zr.", "limits": "There is no silicon channel, gate metal or fixed charge, and the layer was put at the interface by hand. The potentials have no explicit long-range electrostatics. PET-MAD's energies favour large dipoles more than r²SCAN's do, so it probably exaggerates differences between layers. The slab's free faces can set its gap. The melt's height is fixed by an assumed volume for each oxide, which the added thickness mostly repeats.", "note": "This is one small glass. Its step scatters from glass to glass by 0.6 to 1.2 V, depending on the layer, so only the mean of many is a prediction. A state's shares are as the DFT code divides it among the atoms, and another division would give other shares.", "zero_of_the_shifts": "The blank only adds HfO₂ to HfO₂, which should shift nothing, yet its vacuum step lies 0.26 ± 0.05 V from that of the stack with no layer, for an unknown cause. So the zero of these shifts is unsure by about that much, and those from the blank were mostly more negative than the measured ones. This layer's mean shift is negative from the blank and positive from the stack with no layer, so the calculation doesn't show which way it moves a threshold.", "threshold_shift_of_all_cells_V": {"mean": -0.095, "standard_error": 0.066, "cells": 127, "mean_from_the_stack_with_no_layer": 0.167}, "r2SCAN": {"vacuum_step_hafnia_less_silica_eV": -0.315, "slab_gap_eV": 3.562, "highest_filled_state_shares": {"O": 0.96, "Si": 0.0, "Hf": 0.04, "Zr": 0.0, "Sc": 0.0}, "lowest_empty_state_shares": {"O": 0.3, "Si": 0.03, "Hf": 0.01, "Zr": 0.59, "Sc": 0.07}, "threshold_shift_V": -1.178, "largest_force_left_eV_per_angstrom": 0.077, "dopants": {"Sc": {"effective_coordination_number": 4.58, "oxygen_bond_angstrom": 2.08, "share_of_its_oxygens_on_Si": 0.5, "share_of_its_oxygens_on_Hf": 0.12}, "Zr": {"effective_coordination_number": 5.05, "oxygen_bond_angstrom": 2.067, "share_of_its_oxygens_on_Si": 0.43, "share_of_its_oxygens_on_Hf": 0.43}}, "Si_O_Si_bridges": 41, "oxygens_on_one_Si": 14, "O_O_bonds": 0}, "HSE06_on_that_structure": {"vacuum_step_hafnia_less_silica_eV": -0.362, "slab_gap_eV": 4.683}, "structure_from_the_learned_potentials": {"cell_angstrom": [10.5, 10.5, 29.0], "elements": "O Si Si O O Si Si O O Si O O Si O O O O O Si O O O O O O O O O Si O O Si O O O Si Si O O O Si O O O Si O O Si O O Si Si Si O Si O O O O Si O O Si Si Si O Si Si O O O O Hf Hf O Hf Hf O O O Hf Hf O O O O O O O O O O Hf O O O Hf Hf Hf O O O O O O Hf O Hf O O O O O O O O O Hf Hf Hf O O O Hf O O O Hf O O Hf Hf Hf O O Hf O O Hf O O Hf O Hf O Zr O O Sc O Sc Zr O Zr O O O O O Zr O O O Zr O O Zr", "tags": "10001011111010010011000010101010111011110000100001011100011010100010011012111211221212221212222112122111222112121122222121111112121121222211112211111111111111111111111", "positions_angstrom": [[0.046, 0.235, 9.78], [2.773, 7.508, 6.076], [5.548, 6.995, 6.88], [3.584, 1.217, 7.821], [3.899, 0.675, 10.658], [3.217, 6.475, 8.587], [10.275, 5.044, 10.614], [0.627, 4.255, 15.607], [4.185, 6.065, 12.721], [3.506, 7.165, 11.696], [8.445, 2.353, 9.311], [2.497, 7.604, 7.676], [4.168, 1.492, 15.475], [8.548, 8.969, 5.918], [0.393, 4.509, 6.655], [10.083, 8.15, 12.934], [6.854, 7.806, 7.392], [10.115, 5.268, 9.018], [3.736, 1.653, 9.389], [3.212, 2.944, 12.06], [9.142, 8.653, 8.489], [6.147, 5.694, 6.119], [2.276, 0.732, 5.689], [8.913, 0.657, 7.456], [1.29, 4.624, 10.986], [10.33, 0.14, 5.311], [0.699, 2.195, 11.433], [8.212, 4.478, 7.362], [0.128, 0.709, 11.34], [4.796, 1.503, 5.539], [9.302, 3.914, 11.293], [2.027, 4.667, 6.609], [9.637, 6.349, 11.337], [9.061, 0.61, 11.814], [5.159, 2.498, 9.847], [0.05, 9.358, 8.909], [5.671, 4.039, 9.562], [4.58, 9.566, 18.023], [4.511, 8.426, 11.854], [4.543, 0.958, 13.903], [6.69, 4.342, 6.819], [7.545, 0.778, 5.195], [4.416, 7.71, 5.924], [2.776, 3.269, 6.199], [7.801, 10.231, 11.24], [5.593, 3.934, 7.962], [2.401, 5.958, 5.641], [9.656, 5.201, 7.47], [9.346, 6.672, 6.86], [6.487, 10.473, 12.186], [8.824, 0.057, 5.924], [1.962, 3.126, 11.065], [9.839, 7.956, 11.326], [0.415, 8.313, 10.152], [1.202, 10.078, 6.016], [2.55, 5.073, 8.097], [4.798, 6.534, 8.241], [6.759, 7.99, 14.108], [2.497, 2.693, 9.582], [6.364, 1.635, 5.952], [7.201, 4.422, 9.876], [6.475, 1.238, 7.534], [8.029, 3.236, 10.592], [3.366, 1.736, 6.306], [7.773, 1.135, 8.518], [0.888, 9.844, 7.607], [5.404, 5.106, 12.324], [8.456, 7.984, 7.184], [6.737, 3.186, 5.707], [4.944, 4.849, 10.74], [7.39, 0.097, 9.707], [1.851, 8.677, 5.423], [4.334, 3.489, 19.609], [4.456, 2.21, 23.379], [2.719, 6.504, 16.514], [9.299, 0.934, 18.716], [3.71, 8.526, 16.28], [2.704, 1.061, 23.803], [3.373, 2.905, 15.538], [3.183, 7.039, 19.664], [2.702, 10.127, 22.276], [6.208, 10.126, 22.274], [0.307, 0.154, 17.61], [4.455, 3.463, 21.797], [2.654, 4.319, 20.233], [6.207, 8.753, 23.744], [9.706, 8.752, 23.755], [7.966, 8.715, 21.792], [9.702, 4.798, 20.136], [2.703, 6.314, 23.804], [7.655, 7.386, 17.985], [4.455, 0.738, 21.988], [9.703, 4.872, 22.28], [7.955, 5.99, 21.984], [6.206, 1.061, 23.802], [6.012, 7.261, 19.807], [7.709, 8.634, 19.617], [4.455, 7.46, 23.376], [1.796, 6.774, 18.343], [0.947, 8.714, 21.792], [7.958, 3.465, 21.795], [9.737, 2.124, 20.218], [5.567, 1.662, 16.298], [6.216, 9.892, 20.058], [0.954, 0.741, 21.987], [2.702, 4.874, 22.282], [4.454, 5.988, 21.989], [0.788, 3.488, 19.654], [2.189, 8.783, 17.7], [6.207, 3.502, 23.75], [2.886, 10.016, 20.105], [7.957, 0.741, 21.984], [5.344, 7.17, 16.77], [1.393, 4.799, 18.096], [0.954, 3.463, 21.8], [2.701, 8.753, 23.744], [6.205, 6.312, 23.803], [7.957, 2.208, 23.378], [6.205, 4.874, 22.279], [6.102, 5.908, 18.266], [4.456, 8.713, 21.792], [7.677, 4.7, 17.797], [4.453, 4.636, 17.988], [5.96, 0.685, 17.944], [9.309, 9.865, 19.975], [5.551, 9.56, 15.66], [10.448, 7.423, 18.151], [7.957, 7.46, 23.375], [6.201, 4.44, 20.007], [9.701, 3.5, 23.754], [10.455, 8.831, 16.81], [2.579, 0.338, 18.297], [0.952, 7.461, 23.377], [1.857, 2.095, 18.757], [9.702, 6.309, 23.805], [9.705, 10.122, 22.278], [9.705, 1.057, 23.805], [0.953, 5.989, 21.989], [4.373, 8.559, 19.804], [5.46, 3.716, 13.215], [7.377, 1.831, 18.841], [8.169, 3.623, 19.554], [2.705, 3.503, 23.755], [0.954, 2.207, 23.382], [3.159, 6.782, 10.15], [5.34, 9.281, 13.491], [8.943, 8.286, 15.567], [2.042, 7.36, 12.323], [8.362, 6.97, 13.605], [8.347, 8.666, 11.207], [7.55, 3.808, 13.582], [7.062, 8.368, 16.272], [8.315, 2.832, 15.107], [1.541, 8.84, 13.453], [7.142, 2.59, 11.775], [1.086, 10.363, 12.309], [3.221, 0.361, 16.248], [1.201, 8.628, 15.364], [7.73, 9.939, 17.73], [4.929, 1.883, 12.075], [8.485, 5.385, 14.711], [3.515, 8.742, 14.282], [6.934, 5.624, 12.569], [9.199, 4.092, 16.244], [4.422, 1.619, 18.887], [9.659, 3.006, 17.975], [2.398, 4.454, 16.358]]}, "structure_after_r2SCAN": {"cell_angstrom": [10.5, 10.5, 29.0], "elements": "O Si Si O O Si Si O O Si O O Si O O O O O Si O O O O O O O O O Si O O Si O O O Si Si O O O Si O O O Si O O Si O O Si Si Si O Si O O O O Si O O Si Si Si O Si Si O O O O Hf Hf O Hf Hf O O O Hf Hf O O O O O O O O O O Hf O O O Hf Hf Hf O O O O O O Hf O Hf O O O O O O O O O Hf Hf Hf O O O Hf O O O Hf O O Hf Hf Hf O O Hf O O Hf O O Hf O Hf O Zr O O Sc O Sc Zr O Zr O O O O O Zr O O O Zr O O Zr", "tags": "10001011111010010011000010101010111011110000100001011100011010100010011012111211221212221212222112122111222112121122222121111112121121222211112211111111111111111111111", "positions_angstrom": [[-0.004, 0.245, 9.754], [2.773, 7.508, 6.076], [5.548, 6.995, 6.88], [3.584, 1.217, 7.821], [3.822, 0.657, 10.619], [3.217, 6.475, 8.587], [10.198, 5.036, 10.619], [0.166, 3.966, 15.423], [4.05, 6.06, 12.667], [3.308, 7.143, 11.684], [8.445, 2.355, 9.303], [2.497, 7.604, 7.676], [3.698, 1.357, 15.328], [8.548, 8.969, 5.918], [0.393, 4.509, 6.655], [9.882, 8.157, 12.887], [6.854, 7.806, 7.392], [10.115, 5.268, 9.018], [3.646, 1.665, 9.38], [3.093, 2.896, 12.027], [9.142, 8.653, 8.489], [6.147, 5.694, 6.119], [2.276, 0.732, 5.689], [8.913, 0.657, 7.456], [1.204, 4.605, 11.002], [10.33, 0.14, 5.311], [0.558, 2.187, 11.412], [8.212, 4.478, 7.362], [0.023, 0.688, 11.325], [4.796, 1.503, 5.539], [9.21, 3.919, 11.303], [2.027, 4.667, 6.609], [9.516, 6.34, 11.281], [8.96, 0.536, 11.797], [5.037, 2.526, 9.847], [0.05, 9.358, 8.909], [5.606, 4.037, 9.554], [3.948, 9.231, 17.847], [4.212, 8.477, 11.834], [4.222, 0.82, 13.795], [6.69, 4.342, 6.819], [7.545, 0.778, 5.195], [4.416, 7.71, 5.924], [2.776, 3.269, 6.199], [7.664, 10.2, 11.233], [5.593, 3.934, 7.962], [2.401, 5.958, 5.641], [9.656, 5.201, 7.47], [9.346, 6.672, 6.86], [6.347, 10.394, 12.186], [8.824, 0.057, 5.924], [1.838, 3.095, 11.05], [9.675, 7.945, 11.282], [0.335, 8.329, 10.186], [1.202, 10.078, 6.016], [2.55, 5.073, 8.097], [4.798, 6.534, 8.241], [6.406, 7.846, 14.026], [2.368, 2.653, 9.561], [6.364, 1.635, 5.952], [7.131, 4.387, 9.898], [6.475, 1.238, 7.534], [7.968, 3.2, 10.591], [3.366, 1.736, 6.306], [7.773, 1.135, 8.518], [0.888, 9.844, 7.607], [5.268, 5.118, 12.238], [8.456, 7.984, 7.184], [6.737, 3.186, 5.707], [4.836, 4.908, 10.647], [7.311, 0.124, 9.699], [1.851, 8.677, 5.423], [3.543, 3.097, 19.4], [3.754, 1.869, 23.189], [2.148, 6.235, 16.447], [8.687, 0.578, 18.579], [3.174, 8.165, 16.186], [2.002, 0.72, 23.613], [2.873, 2.74, 15.283], [2.511, 6.763, 19.549], [2.0, 9.786, 22.086], [5.506, 9.785, 22.084], [-0.171, -0.027, 17.517], [3.753, 3.122, 21.607], [1.943, 4.1, 20.044], [5.505, 8.412, 23.554], [9.004, 8.411, 23.565], [7.264, 8.374, 21.602], [9.006, 4.442, 19.943], [2.001, 5.973, 23.614], [7.079, 6.977, 17.853], [3.753, 0.397, 21.798], [9.001, 4.531, 22.09], [7.253, 5.65, 21.794], [5.504, 0.72, 23.612], [5.334, 6.908, 19.577], [7.093, 8.284, 19.464], [3.753, 7.119, 23.186], [1.135, 6.5, 18.241], [0.245, 8.373, 21.602], [7.256, 3.124, 21.605], [9.102, 1.78, 20.052], [5.073, 1.57, 16.163], [5.576, 9.522, 19.875], [0.252, 0.401, 21.797], [2.0, 4.533, 22.092], [3.752, 5.647, 21.799], [0.116, 3.195, 19.464], [1.607, 8.519, 17.56], [5.505, 3.161, 23.56], [2.245, 9.746, 19.909], [7.255, 0.4, 21.794], [4.807, 6.86, 16.555], [0.62, 4.577, 17.909], [0.252, 3.122, 21.61], [1.999, 8.413, 23.554], [5.503, 5.972, 23.613], [7.255, 1.867, 23.188], [5.503, 4.534, 22.089], [5.463, 5.533, 18.086], [3.754, 8.372, 21.602], [7.062, 4.351, 17.655], [3.727, 4.293, 17.801], [5.394, 0.301, 17.621], [8.681, 9.527, 19.85], [5.268, 9.447, 15.716], [9.843, 7.269, 17.967], [7.255, 7.119, 23.185], [5.484, 4.057, 19.781], [8.999, 3.159, 23.564], [10.091, 8.669, 16.653], [2.078, 0.122, 18.135], [0.25, 7.12, 23.187], [1.55, 2.021, 18.571], [9.0, 5.968, 23.615], [9.003, 9.781, 22.088], [9.003, 0.716, 23.615], [0.251, 5.648, 21.799], [3.74, 8.249, 19.634], [5.32, 3.696, 13.073], [6.803, 1.463, 18.574], [7.46, 3.244, 19.387], [2.003, 3.162, 23.565], [0.252, 1.866, 23.192], [3.053, 6.778, 10.128], [5.083, 9.235, 13.488], [8.554, 8.104, 15.437], [1.82, 7.23, 12.28], [8.147, 6.948, 13.617], [8.183, 8.632, 11.125], [7.386, 3.79, 13.484], [6.635, 8.028, 16.175], [7.945, 2.712, 14.986], [1.358, 8.765, 13.368], [7.066, 2.507, 11.726], [1.002, 10.358, 12.276], [2.768, 0.211, 16.086], [0.909, 8.421, 15.229], [7.205, 9.55, 17.63], [4.794, 1.822, 12.052], [8.177, 5.319, 14.709], [3.279, 8.566, 14.234], [6.789, 5.629, 12.48], [8.804, 3.902, 16.213], [3.916, 1.228, 18.671], [9.132, 2.66, 17.83], [1.888, 4.178, 16.281]]}, "run_times": ["melt and quench of 2 cells with the learned potential PET-MAD, 64 runs (167 atoms): 2,352 to 5,204 s each on 4 vCPUs (AMD EPYC, Intel Xeon).", "r²SCAN relaxation, 128 runs (167 atoms): 99 to 1,208 s each on 16 vCPUs (AMD EPYC, Intel Xeon).", "HSE06 single point, 4 runs (167 atoms): 460 to 646 s each on 16 vCPUs (AMD EPYC)."]}